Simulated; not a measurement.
{"step": "RuF5* → RuF4* + F*", "covered_by": "N(CH3)2*, 3 in the cell, or 3.1 a nm²", "face": "CsCl-type RuSi(110)", "about": "Part of a network of reactions for the thermal atomic layer deposition of RuSi on itself. The slab was cut from the crystal at rev-vdW-DF2's lattice (a = 2.931 Å), and is 6.3 Å thick, with its lowest 50% of atoms held and Ru and Si outermost. In rev-vdW-DF2 it had the lowest surface energy of 8 endings of 5 low-index faces that aren't polar, each in its smallest cell, at chemical potentials midway between those of the film's equilibria with its two neighbouring solids. In rev-vdW-DF2's tests of this slab with Cl, CO and an adatom, a finer k-mesh than the energies' moved an energy of adsorption by up to 0.03 eV (1.5%), a wider cell (where the site was the same) by 0.02 eV (1.1%), and more held layers by 0.04 eV (2.2%), where the percentages are of those energies' mean size. The film is taken to be this form of the crystal, though it may grow in another, or be amorphous.", "method": "Plane-wave PAW DFT in our DFT code. rev-vdW-DF2 made the structures and vibrations, from starts that learned potentials proposed, and r²SCAN+rVV10, optB88-vdW and RPBE are single points on those structures. optB88-vdW is close kin to rev-vdW-DF2, so their agreement shows little. RPBE has no dispersion, so it binds large fragments too weakly, to the slab and to each other. A star marks what is adsorbed. Energies are electronic, with no zero-point energy unless they say so. PET-MAD ran with D3 dispersion. The slab is Ru32Si32, with its lowest 32 atoms held, in a cell of 0.97 nm² by 22.5 Å, with a dipole correction. Its k-mesh is 2×2 shifted for structures and 3×3 for energies, which are extrapolated from a Gaussian smearing of 0.2 eV. Each energy had a search for lower electronic states. rev-vdW-DF2's also tested for a magnet, and the other methods have spin only where it found one. In a bond or a structure the slab's atoms are marked (s) and the layer's (l), and z is from the slab's highest atom under the layer alone. Atoms count as bonded within 1.22 times the sum of their covalent radii plus 0.1 Å, and hollows of different stacking aren't told apart. Wavenumbers are with the slab held still, so by the reduced mass the stretch of a bond to one of its atoms is too low, by up to about half where that atom is much the lighter. The layer is held still too, so the stretch of a heavy atom's bond to one of its light atoms can be several times too low. The layer's copies are spectators, and whatever the equation names is added to them. Every structure has that same count, which stay whole on the slab but are arranged anew, and its energy is taken against the layer alone, as its own search arranged it, which needn't be the lowest way. What is added can squeeze the spectators into the rest of a small cell, which can cost more than on a wide face at this coverage. Only a metal atom that is added, bare or in a complex, may bond to spectators, and not if one of its ligands is their like. Any other bond to one counts as another species, and so as another step. Whether such a layer would form, or last at a process's temperature, isn't tested here. Each reactant and product is at its lowest found, in a cell of its own with the whole layer. But RuF5* was sought by landing the free molecule, so a lower form may lie behind a barrier. A path may pass through such a form, and the values still count from the given one.", "the_layer_alone_in_rev-vdW-DF2": {"copies_by_their_bonds": {"N to 1 Ru and 1 Si": 3}}, "search": "The learned potential PET-MAD began 18 scans and 40 guesses with the bonds half made, tried tops in 112 further arrangements of the spectators, and refined the lowest. DFT tried 2 of its lowest paths, and a lower one may exist. Moves between sites, of the spectators too, are taken to be faster than the step.", "known_errors": ["Against 15 barriers of small molecules on Ru, Rh, Ir and NiAl, derived from measurements (three are those of functionals that match molecular beams, one of them RPBE), the mean absolute error was 0.41 eV (46% of the mean size) in rev-vdW-DF2, 0.50 (55%) in r²SCAN+rVV10, 0.35 (39%) in optB88-vdW and 0.16 (18%) in RPBE. On average rev-vdW-DF2 put the 7 from the gas 0.56 eV (77%) too low, the 5 splittings on the surface 0.29 eV (31%) too low and the 3 recombinations 0.28 eV (22%) too high. In rev-vdW-DF2, 29 differences between them of over 0.2 eV (0.87 on average) were 58% off, and 86% had the right sign. So rev-vdW-DF2 missed our pass mark (0.2 eV and 25%, with differences under 50% off and 85% right in sign). RPBE met it. Trends between faces are barely tested. No measured case had a halogen, a precursor or a large ligand, or was on Mo or a silicide.", "In all 26 whole reactions that were checked against tabulated enthalpies (of metal halides, carbonyls and RuO₄), all four methods put the way from the gaseous precursor to the film too far uphill, by a mean 1.6 to 1.9 eV a molecule (47% to 57% of the mean size). Their spread doesn't show this error, and how it's shared among the steps is unknown.", "That check is of clean faces. Among spectators only two values were checked, water's binding among O on Ru and CO's barrier to burning among O on Rh (with 0.44 of a layer, against the measured 0.5), and the mean absolute error was 0.18 eV (20% of the mean size) in rev-vdW-DF2, 0.33 (37%) in r²SCAN+rVV10, 0.18 (21%) in optB88-vdW and 0.27 (30%) in RPBE. These are too few for a pass.", "A lower arrangement may exist. A fragment that is no step's reactant has seldom had such a start.", "Of 161 random states and tops on covered faces, a search twice as long from another seed found one lower by over 0.1 eV for 29 (18%), by 1.12 eV at most, and only a higher one for 25. It found one for 1 of the 2 that had none.", "In 14 random cases with no spin in the narrower cells, VASP's r²SCAN+rVV10 gave the saddles' heights over their two ends within 0.008 eV of this program's on average (1.0% of their mean size), and 0.04 eV at worst."], "outcome": "The top is a saddle that was converged on DFT's forces, with a negative curvature along its mode. DFT relaxations from its two sides gave the structures before and after it. Those could stop at 0.05 eV/Å, so either may be a shelf and no true minimum.", "top_above_the_reactants_eV": {"covered": {"rev-vdW-DF2": 0.07, "r²SCAN+rVV10": 0.11}}, "top_above_the_free_molecule_eV": {"covered": {"rev-vdW-DF2": -4.31, "r²SCAN+rVV10": -4.53, "optB88-vdW": -4.55, "RPBE": -2.29, "range": "2.26 eV, 58% of their mean size (0.24 eV without RPBE)", "signs": "agree"}, "clean": {"rev-vdW-DF2": -3.6, "r²SCAN+rVV10": -3.76, "optB88-vdW": -3.78, "RPBE": -2.17}}, "rise_of_the_top_from_the_clean_face_eV": {"rev-vdW-DF2": -0.71, "r²SCAN+rVV10": -0.77, "optB88-vdW": -0.77, "RPBE": -0.12, "range": "0.65 eV, 110% of their mean size (0.06 eV without RPBE)", "signs": "agree"}, "entrance": "PET-MAD pressed the molecule through the layer onto the slab and lifted it off in several ways, and DFT relaxed only the highest point of the lowest one or two, with the height of its centre held and springs that keep its bonds from stretching far, which can raise it. A point whose layer then moved by over 0.8 Å is passed over, so the easiest way in may be lower. It lay 5.3 Å from the slab, and at -1.32 eV against the free molecule in rev-vdW-DF2. So no clear barrier over the gas was seen, but the potential may hide one further in. The layer moved by up to 0.4 Å in that relaxation, so a point further in may lie higher.", "rates": {"about": "By transition-state theory, at kT/h over the highest in free energy of the top and the two sides, with no tunnelling, diffusion or count of equivalent paths. Where two fragments meet, a constant is per site, and is to be multiplied by both coverages. The adsorbate's atoms vibrate harmonically on a rigid slab, with imaginary modes and those under 50 cm⁻¹ raised to that, which understates the entropy of what is loosely bound. They leave out the layer's own vibrations and the entropy of its arrangements. The products apart have no energy here, so no rise to them is counted.", "°C": [200, 300, 400], "forward": {"rev-vdW-DF2_zero_point_change_to_the_top_eV": -0.01, "rev-vdW-DF2_prefactor_over_the_top_at_300_°C_per_s": "5.2e+12", "log10_rate_constant_per_s": {"rev-vdW-DF2": [12.1, 12.2, 12.3], "r²SCAN+rVV10": [11.6, 11.8, 12.0], "optB88-vdW": [10.6, 10.9, 11.2], "RPBE": [9.5, 10.1, 10.5], "range": [2.6, 2.1, 1.8], "range_without_RPBE": [1.5, 1.3, 1.1]}}, "from_the_gas": {"about": "Of an ideal gas that is trapped at every collision, and then either leaves or takes this step, on 15 sites a nm². It assumes a free way to where the path begins, which may be a ready hole in the layer, so the real chance may be orders of magnitude lower.", "collisions_per_site_and_s_at_10_Pa": [5800.0, 5200.0, 4800.0], "log10_chance_per_collision_if_the_way_in_is_free": {"rev-vdW-DF2": [0.0, 0.0, 0.0], "r²SCAN+rVV10": [0.0, 0.0, 0.0], "optB88-vdW": [0.0, 0.0, 0.0], "RPBE": [0.0, 0.0, 0.0], "range": [0.0, 0.0, 0.0], "range_without_RPBE": [0.0, 0.0, 0.0]}}}, "in_rev-vdW-DF2": {"apart": {"RuF5*": "Ru to 2 Ru and 1 Si; F to 1 Ru (×3); F to 1 Si"}, "along_the_path": {"before": {"eV_against_the_top_on_the_structures_mesh": -0.1, "parting_Ru1–F2_Å": 2.26, "bonded": "Ru to 2 Ru and 1 Si; F to 1 Si; F to 1 Ru (×2)"}, "top": {"eV_against_the_top_on_the_structures_mesh": 0.0, "parting_Ru1–F2_Å": 2.96, "bonded": "Ru to 2 Ru and 1 Si; F to 1 Si; F to 1 Ru (×2)"}, "after": {"eV_against_the_top_on_the_structures_mesh": 0.0, "parting_Ru1–F2_Å": 3.16, "bonded": "Ru to 2 Ru and 1 Si; F to 1 Si; F to 1 Ru (×2)"}}, "at_the_top": {"bonds_to_the_slab_Å": {"Ru1–Si(s)": [2.35], "Ru1–Ru(s)": [2.78, 2.87], "F2–Si(s)": [1.66], "F4–Ru(s)": [2.21], "F5–Ru(s)": [2.13]}, "own_bonds_Å": {"Ru1–F3": 2.0, "Ru1–F4": 2.05, "Ru1–F5": 1.96, "Ru1–F6": 1.91}, "bader_charge_e": -2.29, "bader_charges_e": {"Ru1": 1.05, "F2": -0.87, "F3": -0.66, "F4": -0.64, "F5": -0.59, "F6": -0.58}, "work_function_eV": {"the_layer_alone": 3.39, "with_it": 4.67}, "wavenumbers_cm-1": "11 78 91 119 139 161 166 181 191 229 258 274 309 428 468 489 551 571", "to_the_nearest_spectators_Å": ["F3–H(l) 2.11", "F3–H(l) 2.19", "F5–C(l) 2.74"], "structure_Å": "Ru1 0.00 0.00 1.71; F2 2.40 1.73 1.71; F3 0.35 -1.95 1.99; F4 -0.53 1.97 1.79; F5 -1.88 -0.57 1.75; F6 0.88 0.21 3.39; Si(s) 0.82 -0.59 -0.41; Ru(s) -1.85 -0.64 -0.39; Ru(s) -0.22 1.79 -0.40; Si(s) 2.47 1.78 0.05; H(l) -1.15 -3.43 1.92; H(l) 2.35 -1.53 2.77; C(l) -4.21 0.73 2.36"}}, "doubts": ["Some of these results are doubtful; see the notes after them."], "notes_on_the_results": {"doubts": ["In rev-vdW-DF2 1 of 5 starts of RuF5* didn't stay as they were. The lowest of those became RuF4* + F*, 0.03 eV below the given state, which may be short-lived.", "On a rigid slab the saddle has no imaginary mode, so its lowest one is left out of the rates."]}, "run_times": ["a search for a fragment's layers with the learned potential PET-MAD (136 atoms): 4,438 s on 16 vCPUs (AMD EPYC).", "anneals by molecular dynamics, and relaxations with a learned potential, and not DFT (91 atoms): 113 s on one shared H100.", "relaxations with a learned potential, and not DFT (91 atoms): 1 s on one shared H100.", "rev-vdW-DF2 relaxation of a slab in our DFT code, 5 runs (91 atoms): 64 to 201 s each on 16 vCPUs (AMD EPYC, Intel Xeon).", "rev-vdW-DF2 single point on a slab in our DFT code, with a search for lower electronic states, 4 runs (91 to 97 atoms): 42 to 489 s each on 16 vCPUs (AMD EPYC, Intel Xeon).", "a search for a fragment's poses with the learned potential PET-MAD (70 atoms): 726 s on 16 vCPUs (Intel Xeon).", "a search for a step's saddles with the learned potential PET-MAD, 2 runs (70 to 97 atoms): 859 to 976 s each on 16 vCPUs (AMD EPYC, Intel Xeon).", "a search for a fragment's poses among spectators with the learned potential PET-MAD (97 atoms): 1,294 s on 16 vCPUs (Intel Xeon).", "rev-vdW-DF2 search for a saddle and its ends in our DFT code, with the learned potential PET-MAD choosing the steps (97 atoms): 393 s on 16 vCPUs (AMD EPYC).", "r²SCAN+rVV10 single point on a slab in our DFT code, with a search for lower electronic states, 2 runs (91 to 97 atoms): 116 to 350 s each on 16 vCPUs (Intel Xeon).", "optB88-vdW single point on a slab in our DFT code, with a search for lower electronic states, 2 runs (91 to 97 atoms): 32 to 63 s each on 16 vCPUs (AMD EPYC, Intel Xeon).", "RPBE single point on a slab in our DFT code, with a search for lower electronic states, 2 runs (91 to 97 atoms): 25 to 47 s each on 16 vCPUs (AMD EPYC, Intel Xeon).", "rev-vdW-DF2 force constants of an adsorbate by finite differences in our DFT code (97 atoms): 1,093 s on 16 vCPUs (Intel Xeon)."]}